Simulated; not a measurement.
{"formula": "CoTiO3", "space_group": "R-3", "property": "band gap and magnetic moments under pressure", "method": {"name": "r²SCAN+U (U = 2.3 eV on Co and 1.4 eV on Ti), from cells of slightly less and more volume with the shape and atoms relaxed, at 0 K", "program": "dft", "known_error": "In our tests of r²SCAN on nine mostly stiff crystals without moments, the gap's dE/d ln V was on average 1.0 eV from the measured one and its dE/dP 7 meV per GPa, though a soft crystal's error per GPa can be many times that, and those tests say nothing of a magnet's slopes."}, "notes": ["The remaining notes are on the crystal's structure and ground state.", "In our tests on oxides, the gap in r²SCAN with a U missed measured ones by 0.5 eV on average, and was about as often too wide as too narrow.", "r²SCAN+U can choose the wrong magnetic order, or give one to a crystal that really has none."], "structure": {"cell": {"a": 5.08, "c": 13.896}, "sites": [["Co", "6c", 0, 0, 0.1432], ["Ti", "6c", 0, 0, 0.3546], ["O", "18f", 0.0183, 0.3719, 0.9208]], "relaxed_in": "r²SCAN+U (U = 2.3 eV on Co and 1.4 eV on Ti)", "starting_structure": "a measured one from the Crystallography Open Database"}, "values": {"gap_slope_with_pressure_meV_per_GPa": -10.5, "gap_slope_with_log_volume_eV": 2.01, "least_direct_gap_slope_with_log_volume_eV": 1.95, "log_moment_slope_with_log_volume": 0.04, "hydrostatic_bulk_modulus_GPa": 191}, "ground_state": {"method": "r²SCAN+U", "program": "dft", "energy_above_hull_meV_per_atom": 0, "band_gap_eV": 2.88, "magnetic_order": "antiferromagnetic"}, "notes_on_the_results": {"notes": ["With 2% less and more volume (steps of 0.02 in ln V), and the shape and atoms relaxed, in the same magnetic order, the pressure changes by +3.98 and −3.66 GPa, which is a bulk modulus of 191 GPa. Each 1% of volume changes a by 0.26% and c by 0.47%.", "The r²SCAN+U gap changes by −40 meV when squeezed and by +41 meV when stretched, so dE/d ln V is 2.01 eV and dE/dP is −10.5 meV per GPa.", "The least direct gap changes by −39 meV when squeezed and by +39 meV when stretched, so its dE/d ln V is 1.95 eV and its dE/dP is −10.2 meV per GPa.", "The integral of the spin density's size, which is 0.60 μB per atom, changes by −0.09% when squeezed and by +0.08% when stretched, so d ln m/d ln V is 0.04."]}, "run_times": {"this_property": ["r²SCAN+U relaxation in a fixed cell, 5 runs (20 atoms, 242 k-points, spin-polarised): from 15 s (4 steps) to 27 s (5 steps) on 16 vCPUs (AMD EPYC), summing to 99 s.", "r²SCAN+U single point with band energies, 3 runs (20 atoms, 242 k-points, bands at 34 k-points, spin-polarised): 10 to 12 s each on 16 vCPUs (AMD EPYC), summing to 33 s.", "Together these used 35 vCPU-minutes."]}}